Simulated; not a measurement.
{"formula": "Ni2PtF8", "space_group": "C2/m", "property": "effective masses", "method": {"name": "r²SCAN+U without spin–orbit coupling or phonons, as the bare bands' conductivity masses, averaged over each edge's carriers at 300 K", "program": "The DFT code and BoltzTraP2 26.3.1"}, "notes": ["A carrier's mass is the harmonic mean over directions.", "The distance to the next band is the least at one k-point, among the states within 0.1 eV of the edge.", "The masses are averaged over magnetic domains.", "Spin–orbit coupling on its heavy atoms can change the masses markedly.", "The moments are held in their order, which a real crystal may have lost at 300 K. Another order, even of nearly the same energy, can halve or double a heavy mass.", "These masses can depend strongly on the U, and with the same U two codes differed by a quarter in one of our tests. Real carriers in such a crystal may hop as small polarons, which are left out.", "The remaining notes are on the crystal's structure and ground state.", "In our tests on five chlorides and bromides, the gap in r²SCAN with a U was up to 1.5 eV too narrow. We have tested no fluoride, whose gap may be several eV too narrow.", "With spin–orbit coupling a gap in r²SCAN+U is usually too narrow, so it needn't be nearer the real one than the gap without.", "r²SCAN+U can choose the wrong magnetic order, or give one to a crystal that really has none."], "caution": "Some of these results are doubtful; see the notes after them.", "structure": {"cell": {"a": 9.28, "b": 6.744, "c": 4.144, "beta": 92.19}, "sites": [["Ni", "4i", 0.3834, 0, 0.2309], ["Pt", "2a", 0, 0, 0], ["F", "4i", 0.1735, 0, 0.2765], ["F", "4i", 0.4031, 0, 0.7374], ["F", "8j", 0.1046, 0.2033, 0.7696]], "relaxed_in": "r²SCAN+U (U = 2.4 eV on Ni)", "starting_structure": "a calculated one from the Alexandria database"}, "values": {"electron_mass_mₑ": 3.4, "electron_masses_by_direction_mₑ": {"along b": 1.6, "at 3° from a": 5.2, "at 3° from the normal to the ab plane": 20}, "electron_density_of_states_mass_mₑ": 5.7, "effective_density_of_conduction_states_at_300_K_per_cm3": 3.4e+20, "distance_to_the_next_conduction_band_of_its_spin_eV": 0.05, "hole_mass_mₑ": 12, "hole_masses_by_direction_mₑ": {"normal to the ab plane": 9.3, "along b": 10, "along a": 21}, "hole_density_of_states_mass_mₑ": 15, "effective_density_of_valence_states_at_300_K_per_cm3": 1.5e+21, "distance_to_the_next_valence_band_of_its_spin_eV": 0.01}, "ground_state": {"method": "r²SCAN+U", "program": "dft", "energy_above_hull_meV_per_atom": 67, "magnetic_order": "antiferromagnetic"}, "notes_on_the_results": {"notes": ["The magnetic cell is twice as large as the crystal's primitive cell. That folds the bands, so the next band can be the same one, brought from another wavevector."], "on_the_method": {"known_error": "We have no test on magnets or on bands as narrow as its electrons' and holes', whose masses depend strongly on the functional and the U, and whose real carriers often hop as small polarons."}}, "run_times": {"this_property": ["r²SCAN+U single point with band energies, 5 runs (22 atoms, 168 k-points, spin-polarised): from 46 s (bands at 106 k-points) to 86 s (bands at 320 k-points) on 16 vCPUs (AMD EPYC), summing to 6.1 min.", "BoltzTraP2, band interpolation and Boltzmann transport (22 atoms, 20 bands, 595 irreducible k-points): 18 s on 4 vCPUs (AMD EPYC).", "Together these used 98 vCPU-minutes."]}}